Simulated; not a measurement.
{"formula": "BaZnF4", "space_group": "Cmc2_1", "property": "point defect", "of": {"defect": "interstitial F"}, "method": {"name": "HSE06 supercell at one k-point, with the atoms held where r²SCAN left them after a search in PBEsol, and corrected for its size", "program": "VASP 6.6.1, with our DFT code for the band gap and the permittivities, and pydefect 0.10.1 for the correction"}, "notes": ["Charges from +1 to −1 were calculated, in a supercell of 48 atoms whose images lie 9.5 Å apart. There, at one mean-value k-point, away from Γ, VASP relaxed ten defect structures with PBEsol, and then, with r²SCAN, the best at each charge that the defect held. A relaxation stops, often at its first step in the second functional, once it is predicted to gain under 4 meV more in the first or 8 meV in the second, and that gain is counted. One that runs out of steps may have up to 50 meV left. The size correction (after Kumagai and Oba) uses a static permittivity of 9.7 to 16.3 by axis.", "Each charge's spin was chosen at a k-point that splits degenerate levels, and in PBEsol unless another came close there, so a higher one may be the true one. Only its likeliest places were calculated, so a lower one may have been missed. Only the nearest neighbours are listed, so longer bonds may be left out.", "The remaining notes are on the crystal's structure and ground state.", "The gap of a halide in r²SCAN is typically 25 to 35% too narrow, by our tests."], "caution": "Some of these results are doubtful; see the notes after them.", "values": {"host_band_gap_eV": 7.14, "stable_charges": [0, -1], "transition_levels": [{"charges": "0/-1", "above_valence_band_eV": 1.12, "below_conduction_band_eV": 6.02}]}, "structure": {"cell": {"a": 4.212, "b": 14.497, "c": 5.823}, "sites": [["Ba", "4a", 0, 0.1463, 0], ["Zn", "4a", 0, 0.4122, 0.0375], ["F", "4a", 0, 0.0777, 0.5483], ["F", "4a", 0, 0.3012, 0.2394], ["F", "4a", 0, 0.3312, 0.767], ["F", "4a", 0, 0.4718, 0.3615]], "relaxed_in": "r²SCAN", "starting_structure": "a measured one from the Crystallography Open Database"}, "ground_state": {"method": "r²SCAN", "program": "our DFT code", "energy_above_hull_meV_per_atom": 2, "magnetic_order": "none"}, "notes_on_the_results": {"notes": ["VASP then ran HSE06 on three of the defect's structures and on the perfect cell, with the atoms held. Those are the states that were stable in r²SCAN or might become so, and the hybrid hasn't tested any other charge. The valence-band top is the perfect cell's highest level, moved by r²SCAN's step from its k-point to the true top, and the gap of 7.1 eV is HSE06's by our DFT code.", "As the Fermi level rises through the gap, the defect's charge goes from 0 to −1. (0/−1) lies 1.12 eV above the valence-band top and 6.02 eV below the conduction-band bottom. No positive state was found to be stable in the gap.", "Counting from the valence-band top, the study from r²SCAN's energies, in the same gap, has (+1/0) at 0.56 eV; (0/−1) at 1.44 eV.", "At a charge of −1, it has 2 Zn at 2.02 to 2.74 Å, 1 F at 2.44 Å and 2 Ba at 2.68 to 2.90 Å, and one F atom has moved 0.8 Å away from it. At a charge of 0, with one unpaired electron and 64% of the atoms' spin on one F, it has 4 F at 2.10 to 2.55 Å.", "At a charge of 0, HSE06 leaves a force of 0.7 eV/Å, net of any in the perfect cell, on an atom, so that state might gain up to some tenths of an eV by relaxing.", "HSE06 often makes so wide a gap too narrow, by a few tenths of an eV or, in the widest, by over 2 eV, so levels may lie further from one edge or both than is given, and one just inside the true gap may be missed."], "on_the_method": {"known_error": "This sort of defect wasn't checked systematically, but donors' levels deeper than 0.1 eV were 0.3 eV from measured ones on average, and anion vacancies' 0.5 eV."}}, "run_times": {"this_property": ["Our DFT code, r²SCAN single point (12 atoms, 48 k-points): 11 s on 4 vCPUs (AMD EPYC).", "Our DFT code, HSE06 single point with band energies (12 atoms, 36 k-points, bands at 3 k-points): 51 s on 16 vCPUs (AMD EPYC).", "Our DFT code, r²SCAN single point with band energies (12 atoms, 135 k-points, bands at 4 k-points): 13 s on 4 vCPUs (AMD EPYC).", "Our DFT code, r²SCAN DFPT Γ-point phonons, permittivity and Born charges with their ground state (12 atoms, 48 k-points, further k-points of its own for the field's response): 24 s on 16 vCPUs (AMD EPYC).", "pydefect, finite-size charge corrections, 12 runs: 2 s each on 4 vCPUs (AMD EPYC), summing to 24 s.", "Its runs, timed or not, include those on the perfect crystal, and the semilocal search for the defect's structures."]}}